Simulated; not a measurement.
{"formula": "AgCNH2S2", "space_group": "I-42d", "property": "electronic permittivity and Born charges", "method": {"name": "HSE06 perturbation theory, with the ions held, on the structure from r²SCAN", "program": "dft", "known_error": "In our tests of HSE06 on 19 crystals without moments, the electronic permittivity was typically 2% from the measured one, and at worst 35% too low, but no tested crystal was molecular or hydrogen-bonded."}, "notes": ["The indices and the reflectance, at normal incidence, hold well below the gap and above the vibrations, and the polarisability is by Clausius and Mossotti's relation. A single permittivity is a mean over directions, and the single index and the reflectance follow from the mean electronic permittivity. The principal indices are listed lowest first, and the birefringence is their spread.", "Tensors have x along a and y in the plane of a and b, and a Born tensor is that of the atom at its site's listed position, with a row for each direction of the field.", "The structure's stability wasn't tested in HSE06.", "The remaining notes are on the crystal's structure and ground state.", "r²SCAN puts Cu's and Ag's filled d levels too high, so such a compound's gap is typically 0.6 to 1.1 eV too narrow, and can close."], "values": {"electronic_permittivity": 4.69, "refractive_index": 2.17, "principal_refractive_indices": [2.078, 2.208, 2.208], "birefringence": 0.131, "reflectance_below_the_gap": 0.136, "electronic_polarisability_Å3_per_formula_unit": 12.9, "electronic_permittivity_tensor": [[4.88, 0, 0], [0, 4.88, 0], [0, 0, 4.32]], "born_charges_e": [{"site": "Ag", "mean": 1.22, "tensor": [[1.27, -0.09, 0], [0.06, 1.18, 0], [0, 0, 1.2]]}, {"site": "C", "mean": 1.42, "tensor": [[1.83, 0, 0], [0, 1.83, 1.58], [0, 1.48, 0.59]]}, {"site": "N", "mean": -1.45, "tensor": [[-2.4, 0, 0], [0, -1.34, -0.54], [0, -0.29, -0.6]]}, {"site": "H", "mean": 0.57, "tensor": [[0.48, -0.46, -0.23], [-0.31, 0.81, 0.13], [-0.03, -0.01, 0.43]]}, {"site": "S", "mean": -1.17, "tensor": [[-1.48, 0.13, 0.64], [0.24, -0.99, -0.1], [0.52, -0.02, -1.02]]}]}, "structure": {"cell": {"a": 8.057, "c": 12.046}, "sites": [["Ag", "8c", 0, 0, 0.151], ["C", "8d", 0.369, 0.25, 0.125], ["N", "8d", 0.5327, 0.25, 0.125], ["H", "16e", 0.0975, 0.6558, 0.589], ["S", "16e", 0.1006, 0.734, 0.9509]], "relaxed_in": "r²SCAN", "starting_structure": "a calculated one from the Materials Project"}, "ground_state": {"method": "r²SCAN", "program": "dft", "energy_above_hull_meV_per_atom": 76, "magnetic_order": "none"}, "run_times": {"this_property": ["HSE06 single point (28 atoms, 16 k-points): 19 s on 16 vCPUs (AMD EPYC).", "HSE06 DFPT permittivity and Born charges with their ground state (28 atoms, 16 k-points, further k-points of its own for the field's response): 66 s on 32 vCPUs (Intel Xeon).", "Together these used 40 vCPU-minutes."]}}